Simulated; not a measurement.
{"fragment": "SiHCl3", "formula": "SiHCl3", "covered_by": "(EtCp)*, 3 in the cell, or 1.9 a nm²", "abbreviations": {"EtCp": "ethylcyclopentadienyl, C7H9"}, "face": "CoSi(100)", "about": "Part of a network of reactions for the thermal atomic layer deposition of CoSi on itself. The slab was cut from the crystal at rev-vdW-DF2's lattice (a = 4.419 Å), and is 7.5 Å thick, with its lowest 50% of atoms held and Co and Si outermost. In rev-vdW-DF2 it had the lowest surface energy, by only 1 to 3%, of 29 endings of 6 low-index faces that aren't polar, each in its smallest cell, at chemical potentials midway between those of the film's equilibria with its two neighbouring solids. In rev-vdW-DF2's tests of this slab with Cl, CO and an adatom, a finer k-mesh than the energies' moved an energy of adsorption by up to 0.008 eV (0.5%), a wider cell (where the site was the same) by 0.005 eV (0.3%), and more held layers by 0.01 eV (0.7%), where the percentages are of those energies' mean size. The clean slab has no moment in rev-vdW-DF2, but r²SCAN+rVV10 has a magnetic state that is 20 meV an atom lower, which isn't used.", "method": "Plane-wave PAW DFT in our DFT code. rev-vdW-DF2 made the structures and vibrations, from starts that learned potentials proposed, and r²SCAN+rVV10, optB88-vdW and RPBE are single points on those structures. optB88-vdW is close kin to rev-vdW-DF2, so their agreement shows little. RPBE has no dispersion, so it binds large fragments too weakly, to the slab and to each other. A star marks what is adsorbed. Energies are electronic, with no zero-point energy unless they say so. PET-MAD ran with D3 dispersion. The slab is Co64Si64, with its lowest 64 atoms held, in a cell of 1.56 nm² by 27.5 Å, with a dipole correction. Its k-mesh is 2×2 shifted for structures and 2×2 shifted for energies, which are extrapolated from a Gaussian smearing of 0.2 eV. Each energy had a search for lower electronic states. rev-vdW-DF2's also tested for a magnet, and the other methods have spin only where it found one. In a bond or a structure the slab's atoms are marked (s) and the layer's (l), and z is from the slab's highest atom under the layer alone. Atoms count as bonded within 1.22 times the sum of their covalent radii plus 0.1 Å, and hollows of different stacking aren't told apart. Wavenumbers are with the slab held still, so by the reduced mass the stretch of a bond to one of its atoms is too low, by up to about half where that atom is much the lighter. The layer is held still too, so the stretch of a heavy atom's bond to one of its light atoms can be several times too low. The layer's copies are spectators, and whatever the equation names is added to them. Every structure has that same count, which stay whole on the slab but are arranged anew, and its energy is taken against the layer alone, as its own search arranged it, which needn't be the lowest way. What is added can squeeze the spectators into the rest of a small cell, which can cost more than on a wide face at this coverage. Only a metal atom that is added, bare or in a complex, may bond to spectators, and not if one of its ligands is their like. Any other bond to one counts as another species, and so as another step. Whether such a layer would form, or last at a process's temperature, isn't tested here.", "the_layer_alone_in_rev-vdW-DF2": {"copies_by_their_bonds": {"C to 1 Co (×2); C to 1 Si": 3}}, "known_errors": ["Against 9 binding energies of H, O and small molecules on Ru, Rh and Ir, derived from measurements, the mean absolute error was 0.33 eV (29% of the mean size) in rev-vdW-DF2, 0.49 (43%) in r²SCAN+rVV10, 0.33 (29%) in optB88-vdW and 0.29 (25%) in RPBE. In rev-vdW-DF2, all of them were too strong. RPBE's error is mostly that of NH₃ and two alkanes, which it binds too weakly or not at all. In rev-vdW-DF2, 7 differences between them of over 0.2 eV (0.61 on average) were 25% off, and 100% had the right sign. So rev-vdW-DF2 missed our pass mark (0.2 eV and 25%, with differences under 50% off and 85% right in sign). Trends between faces are barely tested. No measured case had a halogen, a precursor or a large ligand, or was on Mo or a compound.", "That check is of clean faces. Among spectators only two values were checked, water's binding among O on Ru and CO's barrier to burning among O on Rh (with 0.44 of a layer, against the measured 0.5), and the mean absolute error was 0.18 eV (20% of the mean size) in rev-vdW-DF2, 0.33 (37%) in r²SCAN+rVV10, 0.18 (21%) in optB88-vdW and 0.27 (30%) in RPBE. These are too few for a pass.", "A lower arrangement may exist. A fragment that is no step's reactant has seldom had such a start.", "Of 161 random states and tops on covered faces, a search twice as long from another seed found one lower by over 0.1 eV for 29 (18%), by 1.12 eV at most, and only a higher one for 25. It found one for 1 of the 2 that had none.", "In 14 random cases with no spin in the narrower cells, VASP's r²SCAN+rVV10 gave the saddles' heights over their two ends within 0.008 eV of this program's on average (1.0% of their mean size), and 0.04 eV at worst."], "search": "The learned potential PET-MAD relaxed 56 starts, and then 32 changes to the lowest. The starts brought the free molecule down onto the layer or into a hole in it, or took its poses from the clean face, so a lower form may lie behind a barrier. Some were set aside, as it broke up (6 starts). Another learned potential relaxed the lowest again. DFT relaxed 5 of the proposed structures.", "reaction": "SiHCl3(g) → SiHCl3*", "its_energy_eV": {"covered": {"rev-vdW-DF2": -0.6, "r²SCAN+rVV10": -0.66, "optB88-vdW": -0.74, "RPBE": 0.39, "range": "1.13 eV, 189% of their mean size (0.14 eV without RPBE)", "signs": "differ, but only by RPBE's"}, "clean": {"r²SCAN+rVV10": -1.27, "optB88-vdW": -1.19, "RPBE": 0.01}}, "rise_from_the_clean_face_eV": {"r²SCAN+rVV10": 0.61, "optB88-vdW": 0.45, "RPBE": 0.38, "signs": "agree"}, "in_rev-vdW-DF2": {"bonded": "Cl to 1 Co", "bonded_on_the_clean_face": "Si to 1 Co; Cl to 1 Co (×2)", "bonds_to_the_slab_Å": {"Cl5–Co(s)": [2.45]}, "own_bonds_Å": {"Cl1–Si2": 2.04, "Si2–H3": 1.48, "Si2–Cl4": 2.04, "Si2–Cl5": 2.09}, "bader_charge_e": -0.03, "bader_charges_e": {"Cl1": -0.73, "Si2": 2.77, "H3": -0.61, "Cl4": -0.72, "Cl5": -0.73}, "work_function_eV": {"the_layer_alone": 4.06, "with_it": 4.02}, "wavenumbers_cm-1": "25 37 50 59 79 89 168 180 229 448 532 566 718 748 2231", "to_the_nearest_spectators_Å": ["Cl1–H(l) 2.65", "Cl5–H(l) 2.84", "Cl5–H(l) 4.06"], "structure_Å": "Cl1 0.00 0.00 3.34; Si2 1.98 0.48 3.35; H3 2.22 1.77 2.66; Cl4 2.62 0.52 5.29; Cl5 3.05 -1.01 2.35; Co(s) 2.72 -0.94 -0.07; H(l) -2.22 -0.94 2.25; H(l) 1.14 -3.09 2.65; H(l) 4.99 -3.85 4.52"}, "notes": ["Some of the clean face's values are from a cell of another width.", "SiHCl3* is bound differently on the clean face (Si to 1 Co; Cl to 1 Co (×2)), so the two faces' values are of unlike states."], "doubts": ["Some of these results are doubtful; see the notes after them."], "notes_on_the_results": {"doubts": ["On PET-MAD 6 of 56 starts of SiHCl3* broke up, so it may split where it reaches the slab, as most of those starts put it in a ready hole in the layer. Its state is only the lowest that stayed whole.", "SiHCl3* on the clean face has a pose 0.54 eV lower in rev-vdW-DF2 that counts as broken, though its Si–H distance is only 1.91 Å, so its energy depends on where a bond is taken to end.", "In rev-vdW-DF2 4 of 5 starts of SiHCl3* on the clean face didn't stay as they were. The lowest of those became SiCl3* + H*, 0.54 eV below the given state, which may be short-lived.", "On PET-MAD 16 of 112 starts of SiHCl3* on the clean face broke up, so it may split as it lands. Its state is only the lowest that stayed whole."]}, "run_times": ["a search for a fragment's layers with the learned potential PET-MAD (288 atoms): 15,707 s on 16 vCPUs (AMD EPYC).", "anneals by molecular dynamics, and relaxations with a learned potential, and not DFT (176 atoms): 137 s on one shared H100.", "relaxations with a learned potential, and not DFT, 2 runs (176 to 181 atoms): 2 to 4 s each on one shared H100.", "rev-vdW-DF2 relaxation of a slab in our DFT code, 9 runs (176 to 181 atoms): 297 to 687 s each on 16 vCPUs (AMD EPYC, Intel Xeon).", "rev-vdW-DF2 single point on a slab in our DFT code, with a search for lower electronic states, 3 runs (176 to 181 atoms): 63 to 4,413 s each on 16 vCPUs (AMD EPYC, Intel Xeon).", "a search for a fragment's poses with the learned potential PET-MAD (133 atoms): 1,006 s on 16 vCPUs (AMD EPYC).", "a search for a fragment's poses among spectators with the learned potential PET-MAD (181 atoms): 1,113 s on 16 vCPUs (Intel Xeon).", "r²SCAN+rVV10 single point on a slab in our DFT code, with a search for lower electronic states, 2 runs (176 to 181 atoms): 292 to 403 s each on 16 vCPUs (AMD EPYC).", "optB88-vdW single point on a slab in our DFT code, with a search for lower electronic states, 2 runs (176 to 181 atoms): 89 to 109 s each on 16 vCPUs (AMD EPYC).", "RPBE single point on a slab in our DFT code, with a search for lower electronic states, 2 runs (176 to 181 atoms): 66 to 72 s each on 16 vCPUs (AMD EPYC).", "rev-vdW-DF2 force constants of an adsorbate by finite differences in our DFT code (181 atoms): 1,114 s on 16 vCPUs (AMD EPYC)."]}